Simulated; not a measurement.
{"formula": "SnF2", "space_group": "P2_12_12_1", "property": "surface energy and band edges", "of": {"face": "(0 0 1)", "termination": "F, with Sn at 0.80 Å, F at 1.59 Å and F at 2.11 Å beneath it as cut"}, "method": {"name": "r²SCAN on a slab", "program": "dft"}, "notes": ["The cut breaks 7.8 Sn–F (2.08 Å) bonds per nm², for the two new faces together.", "The slab is bare and stoichiometric. A learned potential (PET-OMat) chose its cut and starting positions, from which r²SCAN relaxed it, with its middle held.", "The values leave out spin–orbit coupling.", "The remaining notes are on the crystal's structure and ground state.", "A real form can lie above another if it is made at high pressure or temperature. DFT can also misrank two forms, as r²SCAN puts rutile above anatase, and hcp Co above bcc.", "The gap of a halide in r²SCAN is typically 25 to 35% too narrow, by our tests."], "caution": "Some of these results are doubtful; see the notes after them.", "values": {"surface_energy_J_per_m2": null, "ionisation_energy_eV": null, "electron_affinity_eV": null}, "structure": {"cell": {"a": 4.943, "b": 5.164, "c": 8.584}, "sites": [["Sn", "4a", 0.2446, -0.0005, 0.3773], ["F", "4a", 0.0437, 0.6252, 0.4698], ["F", "4a", 0.1039, 0.2637, 0.7159]], "relaxed_in": "r²SCAN", "starting_structure": "a calculated one from the Materials Project", "slab": {"atoms": 36, "thickness_A": 25.8, "surface_cell": {"a": 4.94, "b": 5.16, "gamma": 90.0}}}, "ground_state": {"method": "r²SCAN", "program": "dft", "energy_above_hull_meV_per_atom": 8, "magnetic_order": "none"}, "notes_on_the_results": {"notes": ["More than 3.5 Å below the face, neighbouring atoms move 0.5 Å against each other as the slab relaxes, so it may no longer be a piece of this crystal. So its figures are unreliable, and none is given as a value.", "The remaining notes are on the crystal's structure and ground state.", "The crystal lies 8 meV per atom above another structure of this formula, one from our own calculations in space group Pbcn."], "on_the_method": {"known_error": "None applies, since it gives no value."}}, "run_times": {"this_property": ["The learned potential PET-OMat, first guess at the structure, which DFT may not use (12 atoms): 10 s on 4 vCPUs (Intel Xeon).", "The learned potential PET-OMat, screening and relaxations of candidate slabs, 3 runs (at most 128 atoms): from 74 s (1 face) to 5.5 min (13 faces) on 16 vCPUs, summing to 8.1 min.", "r²SCAN relaxation in a fixed cell, 7 runs (cell with vacuum): from 37 s (24 atoms, 16 k-points, 11 steps) to 1.9 min (36 atoms, 8 k-points, 15 steps) on 16 vCPUs (AMD EPYC), summing to 7.4 min.", "r²SCAN single point, 5 runs (cell with vacuum): from 22 s (36 atoms, 20 k-points) to 34 s (60 atoms, 12 k-points) on 16 vCPUs (AMD EPYC), summing to 2.2 min.", "r²SCAN single point, 7 runs: from 12 s (12 atoms, 60 k-points) to 51 s (36 atoms, 6 k-points, cell with vacuum) on 4 vCPUs (AMD EPYC), summing to 3.1 min.", "r²SCAN single point with band energies, 3 runs (cell with vacuum): from 50 s (36 atoms, 20 k-points, bands at 28 k-points) to 73 s (60 atoms, 12 k-points, bands at 18 k-points) on 16 vCPUs (AMD EPYC), summing to 3.0 min.", "r²SCAN single point with band energies, 2 runs (12 atoms, bands at 1 k-point): 8 s (24 k-points) and 9 s (32 k-points) on 4 vCPUs (AMD EPYC).", "HSE06 single point with band energies (12 atoms, 24 k-points, bands at 5 k-points): 23 s on 16 vCPUs (AMD EPYC).", "HSE06 single point, 2 runs (cell with vacuum): 2.2 min (24 atoms, 9 k-points) and 13 min (36 atoms, 6 k-points) on 16 vCPUs (AMD EPYC).", "Together these used 9.8 vCPU-hours.", "These runs were for 4 cuts of its faces together."]}}